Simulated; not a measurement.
{"material": "amorphous Al₈₈Si₁₂ oxynitride with 16% N", "family": "amorphous high-κ oxides", "design": {"base": "Al", "second": "Si", "second_percent": 12, "third": null, "third_percent": 0, "fourth": null, "fourth_percent": 0, "nitrogen": 16}, "nominal_atomic_percent": {"Al": 36.0, "N": 9.45, "O": 49.64, "Si": 4.91}, "method": "The learned potential PET-MAD-S 1.6 cooled 6 melts of about 100 atoms (starting temperature 3500 to 4000 K) at 78 to 88 K/ps, with its pressure corrected to DFT's, to 45% of their starting temperature, and then to 300 K in a few ps. r²SCAN+rVV10 then relaxed each glass's atoms and volume at 0 K. Springs kept the hot anions from pairing. So fast a quench leaves more disorder than a real glass has, and the composition may really crystallise or unmix. VASP then calculated the cells in r²SCAN+rVV10 at one k-point, without spin. A cell counts as relaxed if no force is over 0.15 eV/Å. A learned potential proposes how the ions follow a strain or a field, and directions in which it slides are pinned. That can leave one cell's modulus a fifth too high. The moduli are Voigt's averages, an upper bound. Neighbours are counted within 1.32 times the cation's usual distance to its three nearest anions, and their means are over the cations. The mean bond length averages each kind of bond's median. The formation energy is from the elements' crystals and molecules, whose runs had their own cutoff and k-meshes, with no correction. The electrons' responses are plain r²SCAN's. The spectrum is of independent electrons on a finer mesh, with the empty bands raised by HSE06's shift. Tauc's line is fitted where α is 30,000 to 200,000 per cm, and no gap is given where it ends well below the cells' lowest transitions. The index is at 633 nm, from ε∞ in a finite field, with that spectrum's dispersion.", "check_against_measurements": {"summary": "Against measurements on dense films and bulk glasses of oxides and oxynitrides, this method's mean error, and its root-mean-square error in a change, were: density 1% low and 5% (45 cases); Young's modulus 18% low and 21% (29 cases); index 1% high and 3% (34 cases); dielectric constant κ 3% low and 37% (76 cases); Tauc gap 13% low and 23% (31 cases, and 1 with no value). Over amorphous materials of all sorts, they were 1% high and 2% for 50 bond lengths, and 1% high and 13% for 53 coordination numbers. No formation energy or thermal conductivity was compared.", "properties": {"density": {"bar": "met", "least_change_taken_as_resolved": "12%"}, "Young's modulus": {"bar": "missed, with an error in a change of 21% (23% among films), against a bar of 11% and 64% for predicting no change", "least_change_taken_as_resolved": "26%"}, "refractive index": {"bar": "missed, with an error in a change of 4.1% among films, against a bar of 3.5% and 19% for predicting no change", "least_change_taken_as_resolved": "7%"}, "dielectric constant κ": {"bar": "missed, with an error in a change of 37% (45% among films), against a bar of 15% and 90% for predicting no change", "least_change_taken_as_resolved": "57%"}, "Tauc gap": {"bar": "missed, with an error in a change of 23%, against a bar of 9% and 39% for predicting no change", "least_change_taken_as_resolved": "26%"}, "mean bond length": {"bar": "missed, with an error in a change of 2.7% among films, against a bar of 2% and 22% for predicting no change", "least_change_taken_as_resolved": "4%"}, "mean coordination number": {"bar": "missed, with an error in a change of 13% (15% among films), against a bar of 10% and 69% for predicting no change", "least_change_taken_as_resolved": "17%"}}}, "density_g_per_cm3": {"mean": 3.048, "standard_error": 0.05, "cells": 6}, "youngs_modulus_gpa": {"mean": 164.636, "standard_error": 4.967, "cells": 6}, "refractive_index": {"mean": 1.73, "standard_error": 0.007, "cells": 4}, "static_dielectric_constant": {"mean": 8.403, "standard_error": 0.492, "cells": 4}, "tauc_gap_ev": {"mean": 5.1, "standard_error": 0.125, "cells": 4}, "mean_coordination": {"mean": 4.392, "standard_error": 0.046, "cells": 6}, "mean_bond_length_angstrom": {"mean": 1.805, "standard_error": 0.004, "cells": 6}, "formation_energy_ev_per_atom": {"mean": -2.837, "standard_error": 0.011, "cells": 6}, "reuss_lower_bound_on_youngs_modulus_gpa": 150.478, "neighbours": {"Al": {"N": {"number": 0.874, "median_distance_angstrom": 1.869}, "O": {"number": 3.567, "median_distance_angstrom": 1.813}}, "N": {"Al": {"number": 3.298, "median_distance_angstrom": 1.869}, "Si": {"number": 0.474, "median_distance_angstrom": 1.703}}, "O": {"Al": {"number": 2.582, "median_distance_angstrom": 1.813}, "Si": {"number": 0.316, "median_distance_angstrom": 1.644}}, "Si": {"N": {"number": 0.9, "median_distance_angstrom": 1.703}, "O": {"number": 3.133, "median_distance_angstrom": 1.644}}}, "spectrum": {"note": "Near and below the gap it includes the defect states that so fast a quench leaves.", "photon_energy_ev": [4.1, 4.6, 5.1, 5.6, 6.1, 6.6, 7.1, 7.6, 8.1], "epsilon_2": [0.001, 0.007, 0.026, 0.078, 0.223, 0.353, 0.599, 0.848, 1.081]}, "notes_on_the_results": {"remarks": ["HSE06's highest filled and lowest empty levels at Γ, which may be a defect's, lie 4.64, 4.20, 4.96, 5.05 eV apart in the cells. It puts the six levels on each side of the gap 0.99 eV further apart, on average, than r²SCAN does.", "Tauc's line is fitted to the cells' mean r²SCAN spectrum of independent electrons, raised by that much, where α is 30,000 to 200,000 cm⁻¹. α first reaches 10,000 cm⁻¹ at 5.35 eV and 100,000 cm⁻¹ at 7.00 eV.", "The cells' own indices are 1.719, 1.726, 1.724, 1.752, and those cells' mean density is 3.097 g/cm³."]}, "run_times": ["melt and quench on the learned potential PET-MAD-S 1.6 (with VASP's single points, to correct its pressure), 6 runs (98 to 105 atoms): 2,813 to 9,979 s each on 4 vCPUs (AMD EPYC, Intel Xeon).", "r²SCAN+rVV10 relaxation in VASP, 6 runs (98 to 105 atoms): 160 to 846 s each on 16 vCPUs (AMD EPYC, Intel Xeon).", "r²SCAN response to a field in VASP, 4 runs (98 to 105 atoms): 374 to 726 s each on 16 vCPUs (AMD EPYC, Intel Xeon).", "r²SCAN+rVV10 force constants in VASP, 4 runs (98 to 105 atoms): 400 to 557 s each on 16 vCPUs (AMD EPYC, Intel Xeon).", "r²SCAN+rVV10 elastic constants in VASP, 6 runs (98 to 105 atoms): 520 to 1,015 s each on 16 vCPUs (AMD EPYC, Intel Xeon).", "HSE06 levels in VASP, 4 runs (98 to 105 atoms): 80 to 289 s each on 16 vCPUs (AMD EPYC).", "r²SCAN optical spectrum in VASP, 4 runs (98 to 105 atoms): 233 to 455 s each on 16 vCPUs (AMD EPYC, Intel Xeon)."]}